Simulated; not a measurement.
{"formula": "Ca2Cu4ZnSi3", "space_group": "P-4m2", "property": "optical response and colour of a metal", "method": {"name": "r²SCAN", "program": "dft", "known_error": "In our tests on 21 metals, its reflectance near 633 nm missed the measured one by 4 percentage points in the median, but by 19 to 28 in copper, TiN and AuAl₂, and in an earlier test by 38 in VN."}, "notes": ["The spectrum is that of independent particles, without local fields or spin–orbit coupling. The free electrons' damping isn't calculated, but taken as 0.1 eV. The transitions between bands are smeared by 0.1 eV, and their lifetimes, which would smooth peaks and dips, are left out.", "A reflectance is a flat surface's at normal incidence, and the colour is that of its mirror reflection in daylight. They and ε are means over polarisations. The film is free-standing and has that mean ε, and the sunlight is AM1.5G. The sphere is far smaller than the wavelength, and a value for a range is a mean over photon energy.", "r²SCAN puts the filled d bands of Cu too high, so any transitions from them begin too low, in a true metal by some tenths of an eV.", "The lowest plasmon is taken as the first energy at which ε₁ rises through zero with an ε₂ under 2, or under 5 if that zero is sharp. The strongest peak of energy loss can lie far higher. Over 8 eV ε₁ often grazes zero, so the plasmon can be many eV wide, and another zero could have counted. Its energy hasn't been tested against measurement."], "structure": {"cell": {"a": 4.058, "c": 9.858}, "sites": [["Ca", "2g", 0, 0.5, 0.2449], ["Cu", "1a", 0, 0, 0], ["Cu", "1b", 0.5, 0.5, 0], ["Cu", "2g", 0, 0.5, 0.634], ["Zn", "1c", 0.5, 0.5, 0.5], ["Si", "1d", 0, 0, 0.5], ["Si", "2g", 0, 0.5, 0.8711]], "relaxed_in": "r²SCAN", "starting_structure": "a calculated one from the Alexandria database"}, "values": {"unscreened_plasma_energy_of_free_electrons_eV": 5.63, "least_unscreened_plasma_energy_over_polarisations_eV": 5.46, "polarisation_of_plasmon_and_onset": "none, as they are those of the mean ε", "lowest_plasmon_eV": 14.66, "interband_onset_eV": null, "reflectance_percent": {"450 nm": 52, "550 nm": 54, "633 nm": 62, "650 nm": 63}, "permittivity_at_633_nm": {"ε1": -8.0, "ε2": 11}, "interband_ε2": {"0.5 eV": 74, "0.75 eV": 35, "1 eV": 24, "1.25 eV": 18, "1.5 eV": 16, "2 eV": 10, "3 eV": 8.0, "5 eV": 7.2}, "plasmonic_quality_−ε1/ε2_at_633_nm": 0.73, "colour_CIELAB": {"L*": 79, "a*": 5, "b*": 5, "C*": 7}, "sunlight_absorbed_by_an_opaque_piece_percent": 34, "daylight_through_a_10_nm_film_percent": 42, "width_of_hyperbolic_range_eV": 0.0, "absorption_of_a_small_sphere_in_water_um2_per_um3": {"400 to 700 nm": 27, "700 to 1350 nm": 5.5}, "mean_interband_ε2_from_800_to_2500_nm": 29}, "ground_state": {"method": "r²SCAN", "program": "dft", "energy_above_hull_meV_per_atom": 26, "magnetic_order": "none"}, "notes_on_the_results": {"notes": ["The free electrons' plasma energy is 5.63 eV (5.7 across c and 5.5 along c). The mean ε₁ first rises through zero at 3.21 eV, but with an ε₂ of 7.2 that is too damped to count as a plasmon. The lowest zero that is sharp, or has little loss, is the plasmon at 14.66 eV. By axis, the lowest plasmons are: none under 8 eV (a zero at 2.29 eV is too damped) across c and 3.02 eV along c.", "Up to 8 eV, the mean ε₂ of the transitions between bands has local peaks of 11 at 2.6 eV and 10 at 4.3 eV. It is already over 1 at 0.3 eV, the lowest energy that is looked at, so no onset is given. A clear window, in which it stays under 1 just above the plasmon, is looked for only where the plasmon lies under 5 eV.", "At 633 nm, by axis, ε is −4.9 + 12i across c and −14 + 9.6i along c. Depending on the polarisation, it reflects 55% across c and 77% along c, a contrast of 22 points.", "Between 0.5 and 5 eV, a small sphere of it in water absorbs with its most prominent peak at 2.84 eV, where its cross-section for each volume is 44 μm² per μm³ and ε is −2.5 + 3.2i for the polarisation that absorbs most. By 5 eV that cross-section has risen further, to 72. The sphere's plasmon needs ε₁ near −3.5 and a small ε₂.", "From 3.62 eV to 4.34 eV, ε₁ is negative for one polarisation and positive for another, and that is the widest of several such stretches. But to count as hyperbolic it has to be larger in size than ε₂ in both, and no such range is 0.05 eV wide. Within that stretch it comes nearest at 4.00 eV, where ε is −1.6 + 9.2i across c and 2.3 + 8.4i along c."]}, "run_times": {"this_property": ["r²SCAN single point with independent-particle optics (10 atoms, 384 k-points, 192-point k-mesh for the optics, 122 bands, k·p interpolation between the k-points): 78 s on 4 vCPUs (AMD EPYC)."]}}